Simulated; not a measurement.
{"formula": "Ba2(O2)F2", "space_group": "C2/m", "property": "orbital make-up of the electronic states", "method": {"name": "r²SCAN, with Löwdin's projections of the states", "program": "our DFT code", "known_error": "In our tests on 61 crystals, our DFT code and VASP agreed within 0.05 eV on a centre and 1 point on a share nine times in ten, but another choice of orbitals often changes a share by 10 to 60% of itself, and typically moves a centre by 0.1 eV, or by 0.3 for an early metal's d and 0.7 for a metal's p."}, "notes": ["Our DFT code projects the states on free atoms' orbitals, made orthogonal by Löwdin's method, and our own script averages over energy, so counts and shares are approximate.", "A shell's centre is the mean energy of the middle 80% of its filled states, over all its element's atoms, and its marks are the means around their 10% and 90% points. Its count includes its share of the bonds, so a formally empty shell has one too.", "What a shell has below the lowest energy that is counted, as in the 2s bands of N, O and F, is left out, so its count can be short.", "Energies are from the valence-band top, and states are counted down to −12 eV, or −17 for Ba 5p. A shell may have gaps between its marks, so its centre is a mean and needn't be a level. Weight in a distant band can pull a mark far out, and the centre too.", "The shares of the highest filled and the lowest empty state are means over any states that are degenerate with them. Those within 0.3 eV can differ, since a flatter band nearby can outweigh that state.", "The rest of the states lies in shells that aren't named, such as most elements' outer s, or in no orbital, as between the atoms. Most metals' empty p shells aren't projected on, so their neighbours' counts and shares take in part of that weight.", "The empty d shell of Ba is projected on for the shares, and not for the counts.", "The d shell of Ba is wide enough to take in part of the neighbours' states, so its weight in the filled states can be too high.", "These states are calculated without spin–orbit coupling, which would split Ba 5p.", "The remaining notes are on the crystal's structure and ground state.", "The gap in r²SCAN is typically 20 to 30% too narrow, by our tests."], "values": {"filled_shells": {"Ba 5p": {"electrons_per_atom": 5.9, "centre_eV": -11.28, "lower_mark_eV": -11.7, "upper_mark_eV": -9.9}, "O 2p": {"electrons_per_atom": 4.7, "centre_eV": -2.8, "lower_mark_eV": -5.4, "upper_mark_eV": -0.2}, "F 2p": {"electrons_per_atom": 5.8, "centre_eV": -3.83, "lower_mark_eV": -4.5, "upper_mark_eV": -3.4}}, "shares_within_0.3_eV_of_the_valence_band_top_percent": {"O 2p": 94, "Ba 5d": 4, "the rest": 2}, "shares_within_0.3_eV_of_the_conduction_band_bottom_percent": {"Ba 5d": 91, "F 2p": 5, "O 2p": 1, "the rest": 3}, "shares_of_the_highest_filled_state_percent": {"O 2p": 96, "the rest": 3}, "shares_of_the_lowest_empty_state_percent": {"Ba 5d": 92, "F 2p": 5, "the rest": 3}}, "structure": {"cell": {"a": 7.756, "b": 4.047, "c": 6.93, "beta": 96.12}, "sites": [["Ba", "4i", 0.1385, 0, 0.2334], ["O", "4i", 0.425, 0, 0.0571], ["F", "4i", 0.1713, 0, 0.621]], "relaxed_in": "r²SCAN", "starting_structure": "a calculated one from the Open Quantum Materials Database"}, "ground_state": {"method": "r²SCAN", "program": "our DFT code", "energy_above_hull_meV_per_atom": 18, "magnetic_order": "none"}, "notes_on_the_results": {"notes": ["The highest energy at which Ba 5p holds most of the states is −10.80 eV, and the next band begins 5.25 eV above that."]}, "run_times": {"this_property": ["Our DFT code, r²SCAN single point with density of states, 2 runs (6 atoms, 196 k-points, 2,048-point k-mesh for the density of states): 11 to 13 s each on 16 vCPUs (AMD EPYC).", "Of these, the runs added for the analysis of the shells (methods run: r²SCAN) used 3.5 vCPU-minutes.", "Of these, the runs added for the analysis of the band edges (methods run: r²SCAN) used 2.9 vCPU-minutes.", "A calculation may also rest on runs that weren't added for it."]}}